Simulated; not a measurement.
{"formula": "La3PSe2", "space_group": "C2/c", "property": "plasma frequency and Fermi velocity", "method": {"name": "r²SCAN+rVV10", "program": "The DFT code and BoltzTraP2 26.3.1", "known_error": "In our tests on 28 metals, its plasma frequencies missed the measured ones by 13% in the median and were mostly too high, most of all in the magnets Fe and FeSn, at 1.7 and 2.6 times the measured."}, "notes": ["BoltzTraP2 interpolated the bands from 4069 irreducible k-points. The sums over the Fermi surface are at 300 K, without spin–orbit coupling. The plasma frequency is Drude's, unscreened. All electrons are taken to have one mean free path λ, which isn't calculated. Correlations that make electrons heavier are left out."], "structure": {"cell": {"a": 7.451, "b": 12.861, "c": 7.419, "beta": 109.53}, "sites": [["La", "4c", 0.25, 0.25, 0], ["La", "8f", 0.2351, 0.0786, 0.4998], ["P", "4e", 0, 0.9145, 0.25], ["Se", "4e", 0, 0.2527, 0.25], ["Se", "4e", 0, 0.5831, 0.25]], "relaxed_in": "r²SCAN+rVV10", "starting_structure": "a calculated one from the Alexandria database"}, "values": {"plasma_frequency_eV": 4.12, "rms_fermi_velocity_1e5_m_per_s": 6.48, "resistivity_times_mean_free_path_1e-16_ohm_m2": 19.6, "lowest_plasma_frequency_eV": 3.82, "highest_plasma_frequency_eV": 4.31, "resistivity_times_mean_free_path_along_best_axis_1e-16_ohm_m2": 18.1, "resistivity_times_mean_free_path_along_worst_axis_1e-16_ohm_m2": 22.8}, "ground_state": {"method": "r²SCAN+rVV10", "program": "dft", "energy_above_hull_meV_per_atom": 6, "magnetic_order": "none"}, "notes_on_the_results": {"notes": ["The plasma frequency is 4.31 eV at 15° from the normal to the ab plane, 4.21 along b and 3.82 at 15° from a, with a root mean square of 4.12. On their own k-mesh, these sums have 0.43 states per eV and atom at the Fermi level.", "The resistivity times λ is 18.1 × 10⁻¹⁶ Ω m² at 14° from the normal to the ab plane, 18.6 along b and 22.8 at 14° from a, with a harmonic mean of 19.6.", "The remaining notes are on the crystal's structure and ground state.", "The crystal lies 6 meV per atom above another structure of this formula, one built by analogy with a form of La₃PTe₂, in space group C2/m."]}, "run_times": {"this_property": ["r²SCAN+rVV10 single point with band energies, 11 runs (12 atoms, 135 k-points): from 13 s (bands at 77 k-points) to 76 s (bands at 320 k-points) on 16 vCPUs, summing to 8.4 min.", "BoltzTraP2, band interpolation and Boltzmann transport, 4 runs (12 atoms, 6 bands): from 4 s (183 irreducible k-points) to 10 s (1,241 irreducible k-points) on 4 vCPUs (AMD EPYC), summing to 26 s.", "BoltzTraP2, band interpolation and Boltzmann transport (12 atoms, 6 bands, 4,069 irreducible k-points): 34 s on 32 vCPUs (AMD EPYC).", "Together these used 2.6 vCPU-hours."]}}